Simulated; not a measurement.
{"formula": "K2BaCeO4", "space_group": "P2/m", "property": "refractive index and optical absorption", "method": {"name": "r²SCAN by independent particles, moved to HSE06's gap, without excitons, local fields, phonons or spin–orbit coupling", "program": "dft", "known_error": "In our tests on 54 crystals with direct gaps over 1.2 eV, it missed the refractive index measured below the gap by 3% on average, while Abbe numbers were about a quarter too high, and absorption near the edge was often only half the measured."}, "notes": ["r²SCAN misplaces the f levels of Ce, so the transitions from or to them are unreliable.", "The onsets share the error of HSE06's gap. In our three tests on gaps that end in an empty f level, HSE06 without spin–orbit coupling lay 0 to 1.1 eV above the measured optical gap.", "The remaining notes are on the crystal's structure and ground state.", "The gap in r²SCAN is typically 20 to 30% too narrow, by our tests."], "caution": "Some of these results are doubtful; see the notes after them.", "structure": {"cell": {"a": 6.608, "b": 3.698, "c": 6.586, "beta": 110.6}, "sites": [["K", "1a", 0, 0, 0], ["K", "1e", 0.5, 0.5, 0], ["Ba", "1f", 0, 0.5, 0.5], ["Ce", "1g", 0.5, 0, 0.5], ["O", "2m", 0.2892, 0, 0.6902], ["O", "2n", 0.2924, 0.5, 0.3033]], "relaxed_in": "r²SCAN", "starting_structure": "a calculated one from the Alexandria database"}, "values": {"refractive_index_at_long_wavelengths": 1.85, "electronic_permittivity": 3.4, "refractive_index_at_589_nm": 1.89, "refractive_index_at_589_nm_by_polarisation": {"at 39° from c": 1.8, "along b": 1.89, "at 19° from a": 1.97}, "birefringence_at_long_wavelengths": 0.155, "birefringence_at_589_nm": 0.171, "abbe_number": 28, "onset_of_direct_absorption_at_1_per_μm_eV": 4.28, "onset_above_band_gap_eV": 0.33, "onset_of_direct_absorption_at_10_per_μm_eV": 4.63, "direct_absorption_at_589_nm_per_μm": 0, "efficiency_of_an_ideal_solar_cell_0.5_μm_thick_by_direct_absorption_percent": 0.0}, "ground_state": {"method": "r²SCAN", "program": "dft", "energy_above_hull_meV_per_atom": 28, "magnetic_order": "none"}, "notes_on_the_results": {"notes": ["Every transition is moved up by 1.64 eV, which makes the least direct gap 4.06 eV, as in HSE06. The band gap in HSE06 is 3.95 eV, and without phonons nothing is absorbed between the two.", "The transition across r²SCAN's least direct gap, at Γ, is forbidden or nearly so: its Kane energy 2|p|²/m is under 0.01 eV. The first transition at that point whose mean Kane energy is 1 eV or more lies 2.22 eV higher.", "Some polarisation reaches 1 per μm at 4.26 eV, and at 4.42 eV all of them do, a spread of 0.16 eV. The first polarisation lies along b and the last at 8° from c, 90° apart.", "Up to 11 eV, the mean ε₂, smoothed by 0.1 eV, has peaks of 2.0 at 5.3 eV, 3.3 at 6.9 eV and 3.8 at 10.3 eV.", "Spin–orbit coupling, which is left out, narrows the band gap by 0.10 eV, and may move the onsets by as much."]}, "run_times": {"this_property": ["HSE06 single point with band energies (8 atoms, 54 k-points, bands at 7 k-points): 74 s on 16 vCPUs (Intel Xeon).", "r²SCAN single point with independent-particle optics (8 atoms, 120 k-points, 60-point k-mesh for the optics, 80 bands, k·p interpolation between the k-points): 45 s on 4 vCPUs (Intel Xeon).", "r²SCAN single point with independent-particle optics (8 atoms, 120 k-points, 1 k-point for the optics, 31 empty bands): 17 s on 4 vCPUs (Intel Xeon).", "Together these used 24 vCPU-minutes."]}}